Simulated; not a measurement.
{"material": "amorphous SiO₂/largely crystalline HfO₂ with an oxide layer of 75% Pa and 25% Nb", "family": "dipole layers between amorphous silica and largely crystalline hafnia", "design": {"dopant": "Nb", "codopant": "Pa", "share": 75}, "added_cations_1e14_per_cm2": {"Nb": 1.81, "Pa": 5.44}, "method": "Learned potentials made this structure. NEP89 quenched the two films, and PET-MAD relaxed them, and then, with every mass set to 25 u, melted the middle of the stack at 5000 K, held it at 3200 K for 4.5 ps, cooled it to 1400 K in 9 ps and then to 100 K, and relaxed it. r²SCAN at 500 eV (PAW, Γ point, dipole correction) then relaxed it for up to 12 steps, towards 0.12 eV/Å. Atoms tagged 0 stayed where the potentials put them, and those tagged 2 moved as one body. The undoped stacks' and crystalline oxides' values were calculated beforehand in the DFT code, with the same PAW files. A threshold shift is the vacuum step of a blank, which is the same stack with a layer of HfO₂, less this stack's.", "check_against_measurements": "This method missed its check: for six elements, differences between mean shifts were 0.32 V off, where 0.25 was allowed and predicting no change gives 0.44. That supports a large change's direction, and not its size. The other quantities are unchecked. No measured shift was compared for Nb. No measured shift was compared for Pa.", "limits": "There is no silicon channel, gate metal or fixed charge, and the layer was put at the interface by hand. The potentials have no explicit long-range electrostatics. PET-MAD's energies favour large dipoles more than r²SCAN's do, so it probably exaggerates differences between layers. The slab's free faces can set its gap. The melt's height is fixed by an assumed volume for each oxide, which the added thickness mostly repeats.", "note": "This is one small glass. Its step scatters from glass to glass by 0.6 to 1.2 V, depending on the layer, so only the mean of many is a prediction. A state's shares are as the DFT code divides it among the atoms, and another division would give other shares.", "zero_of_the_shifts": "The blank only adds HfO₂ to HfO₂, which should shift nothing, yet its vacuum step lies 0.26 ± 0.05 V from that of the stack with no layer, for an unknown cause. So the zero of these shifts is unsure by about that much, and those from the blank were mostly more negative than the measured ones. This layer's mean shift is negative from the blank and positive from the stack with no layer, so the calculation doesn't show which way it moves a threshold.", "threshold_shift_of_all_cells_V": {"mean": -0.155, "standard_error": 0.06, "cells": 128, "mean_from_the_stack_with_no_layer": 0.11}, "r2SCAN": {"vacuum_step_hafnia_less_silica_eV": -1.472, "slab_gap_eV": 3.057, "highest_filled_state_shares": {"O": 0.94, "Si": 0.0, "Hf": 0.01, "Nb": 0.0, "Pa": 0.04}, "lowest_empty_state_shares": {"O": 0.12, "Si": 0.0, "Hf": 0.01, "Nb": 0.02, "Pa": 0.85}, "threshold_shift_V": 0.301, "largest_force_left_eV_per_angstrom": 0.117, "dopants": {"Nb": {"effective_coordination_number": 4.66, "oxygen_bond_angstrom": 1.934, "share_of_its_oxygens_on_Si": 0.27, "share_of_its_oxygens_on_Hf": 0.36}, "Pa": {"effective_coordination_number": 5.98, "oxygen_bond_angstrom": 2.199, "share_of_its_oxygens_on_Si": 0.19, "share_of_its_oxygens_on_Hf": 0.69}}, "Si_O_Si_bridges": 44, "oxygens_on_one_Si": 8, "O_O_bonds": 0}, "structure_from_the_learned_potentials": {"cell_angstrom": [10.5, 10.5, 30.0], "elements": "O O O O O Si Si O O O O O O O Si O O Si O O O Si Si Si Si O O Si O O O Si O Si O O O O O O O Si O O O Si O Si O O Si Si O O Si O Si O O Si Si O O O Si O Si O O Si O Si Hf Hf Hf Hf Hf O O O O Hf O O Hf O Hf Hf Hf O O O O Hf O Hf O O O O O O O O O O O O O O O Hf Hf O Hf O Hf O O O Hf O Hf O O O O Hf O Hf O Hf Hf Hf O O O O O O O O O Hf O O O Nb O Pa O Pa O Pa O O O O O Pa O Pa O O O O O Nb O Pa O O", "tags": "1110111100111110000111101000101100000110110110000100000100101100011000012121212121222121221112221112222122112112122122121111221111112122122122111111111111111111111111111111", "positions_angstrom": [[4.423, 8.418, 12.2], [2.096, 7.417, 10.502], [2.077, 4.832, 10.32], [6.349, 4.383, 5.968], [7.018, 8.869, 9.614], [4.429, 6.874, 12.754], [1.879, 6.079, 11.374], [5.498, 6.007, 11.93], [3.03, 7.819, 6.321], [0.044, 4.913, 8.699], [10.09, 0.338, 10.18], [0.477, 6.039, 12.198], [8.293, 9.878, 11.792], [7.602, 4.625, 11.445], [3.455, 9.743, 12.246], [4.617, 9.996, 6.489], [5.6, 1.878, 5.975], [1.66, 4.864, 8.755], [2.139, 3.711, 7.723], [3.019, 6.114, 12.513], [7.768, 7.26, 11.621], [7.973, 3.147, 10.895], [2.445, 8.737, 9.65], [7.954, 4.515, 6.233], [6.852, 6.036, 11.076], [3.749, 8.804, 8.67], [10.024, 2.492, 7.654], [2.183, 3.877, 6.102], [6.873, 2.736, 9.829], [4.959, 3.397, 8.048], [0.037, 0.702, 12.728], [2.698, 3.504, 14.211], [3.728, 3.622, 5.672], [8.817, 10.15, 6.369], [9.662, 0.844, 5.637], [1.021, 2.878, 5.507], [1.15, 9.013, 8.667], [5.707, 3.82, 16.987], [6.529, 6.348, 9.498], [2.187, 6.271, 8.16], [2.371, 2.006, 14.772], [4.449, 2.225, 12.144], [5.723, 0.973, 8.447], [9.534, 8.345, 10.03], [2.669, 9.848, 10.816], [6.803, 7.678, 8.52], [1.872, 5.429, 5.693], [10.202, 9.527, 9.151], [5.679, 7.827, 7.35], [0.983, 9.489, 20.22], [5.149, 3.364, 6.42], [10.038, 2.383, 6.026], [9.385, 9.998, 7.87], [8.171, 4.303, 7.848], [5.798, 0.552, 6.865], [4.448, 2.364, 10.498], [9.48, 3.697, 8.596], [8.848, 3.365, 5.486], [1.337, 4.368, 14.503], [4.233, 8.568, 7.155], [8.131, 8.607, 10.815], [9.359, 3.231, 10.096], [7.244, 10.468, 6.485], [8.555, 5.945, 5.716], [9.135, 7.288, 6.435], [5.844, 2.593, 12.884], [5.436, 2.369, 9.225], [8.223, 7.359, 7.794], [0.26, 7.228, 6.613], [1.817, 6.752, 6.648], [8.934, 8.699, 5.634], [9.365, 0.608, 11.636], [0.867, 1.239, 24.077], [2.647, 2.906, 19.107], [3.462, 2.989, 22.992], [2.547, 6.289, 18.66], [8.71, 6.489, 22.969], [3.648, 2.894, 20.886], [2.345, 4.737, 22.697], [3.588, 6.466, 20.799], [7.59, 4.74, 22.685], [1.714, 9.694, 18.33], [4.832, 2.993, 24.466], [7.275, 9.983, 24.502], [6.127, 1.237, 24.089], [5.911, 8.75, 18.927], [3.463, 6.49, 22.99], [8.828, 0.42, 16.567], [8.708, 9.988, 22.968], [2.019, 2.986, 24.514], [9.047, 7.428, 18.397], [1.703, 4.3, 17.863], [3.87, 4.694, 19.014], [6.127, 4.738, 24.086], [10.077, 2.988, 24.444], [0.871, 4.736, 24.079], [1.402, 1.218, 18.762], [1.333, 7.699, 17.471], [10.275, 5.793, 16.304], [4.872, 1.245, 22.507], [4.872, 8.239, 22.506], [7.276, 6.489, 24.5], [2.018, 6.489, 24.506], [4.022, 1.466, 18.647], [7.591, 8.238, 22.682], [10.119, 1.242, 22.488], [6.542, 0.833, 19.211], [8.941, 2.926, 20.812], [10.12, 8.243, 22.489], [4.003, 10.088, 20.888], [4.598, 9.308, 16.331], [6.128, 8.236, 24.084], [7.076, 7.086, 18.53], [7.275, 2.99, 24.502], [0.871, 8.24, 24.077], [0.054, 1.68, 16.195], [3.46, 9.992, 22.989], [4.831, 9.992, 24.461], [1.363, 7.285, 14.882], [2.016, 9.989, 24.51], [10.027, 7.888, 16.525], [6.099, 6.796, 20.393], [5.954, 10.257, 17.517], [8.423, 1.284, 14.667], [10.078, 6.49, 24.444], [4.831, 6.49, 24.466], [9.026, 1.52, 18.363], [5.26, 4.934, 20.42], [9.263, 7.178, 14.584], [10.163, 4.753, 20.34], [6.9, 5.059, 18.97], [9.981, 8.126, 20.202], [8.708, 2.99, 22.969], [5.029, 1.347, 20.384], [2.344, 1.241, 22.694], [10.119, 4.737, 22.491], [8.96, 9.9, 20.76], [2.346, 8.242, 22.696], [4.87, 4.743, 22.506], [0.994, 3.179, 20.338], [10.075, 9.994, 24.443], [7.591, 1.238, 22.691], [0.861, 6.374, 19.856], [4.601, 8.23, 20.384], [9.469, 4.24, 18.558], [6.159, 3.104, 20.336], [3.198, 8.263, 18.909], [10.36, 5.853, 14.034], [3.236, 3.17, 12.694], [0.004, 3.802, 16.599], [6.289, 6.604, 16.829], [1.019, 0.408, 14.594], [8.393, 1.956, 11.923], [3.107, 8.096, 15.59], [8.342, 3.501, 16.407], [4.623, 6.904, 14.359], [2.526, 9.517, 13.574], [7.628, 9.343, 16.983], [10.224, 9.653, 17.868], [7.348, 3.049, 18.386], [4.206, 0.643, 12.45], [7.369, 2.972, 14.449], [9.259, 4.347, 14.055], [8.973, 6.451, 20.89], [6.5, 4.842, 14.586], [3.862, 4.194, 15.063], [6.879, 1.363, 16.683], [5.211, 5.25, 15.954], [2.051, 10.024, 16.303], [10.176, 1.182, 20.171], [9.946, 9.609, 15.331], [3.609, 6.324, 16.844]]}, "structure_after_r2SCAN": {"cell_angstrom": [10.5, 10.5, 30.0], "elements": "O O O O O Si Si O O O O O O O Si O O Si O O O Si Si Si Si O O Si O O O Si O Si O O O O O O O Si O O O Si O Si O O Si Si O O Si O Si O O Si Si O O O Si O Si O O Si O Si Hf Hf Hf Hf Hf O O O O Hf O O Hf O Hf Hf Hf O O O O Hf O Hf O O O O O O O O O O O O O O O Hf Hf O Hf O Hf O O O Hf O Hf O O O O Hf O Hf O Hf Hf Hf O O O O O O O O O Hf O O O Nb O Pa O Pa O Pa O O O O O Pa O Pa O O O O O Nb O Pa O O", "tags": "1110111100111110000111101000101100000110110110000100000100101100011000012121212121222121221112221112222122112112122122121111221111112122122122111111111111111111111111111111", "positions_angstrom": [[4.498, 8.277, 12.157], [2.047, 7.359, 10.479], [2.116, 4.768, 10.296], [6.349, 4.383, 5.968], [7.007, 8.878, 9.601], [4.452, 6.736, 12.725], [1.869, 6.005, 11.338], [5.509, 5.872, 11.892], [3.03, 7.819, 6.321], [0.044, 4.913, 8.699], [10.083, 0.339, 10.182], [0.445, 5.867, 12.112], [8.282, 9.887, 11.777], [7.687, 4.649, 11.42], [3.489, 9.559, 12.242], [4.617, 9.996, 6.489], [5.6, 1.878, 5.975], [1.66, 4.864, 8.755], [2.139, 3.711, 7.723], [3.014, 6.04, 12.466], [7.719, 7.284, 11.619], [7.947, 3.154, 10.865], [2.436, 8.685, 9.64], [7.954, 4.515, 6.233], [6.865, 6.025, 11.059], [3.749, 8.804, 8.67], [10.024, 2.492, 7.654], [2.183, 3.877, 6.102], [6.755, 2.786, 9.898], [4.959, 3.397, 8.048], [0.027, 0.709, 12.737], [2.593, 3.256, 14.166], [3.728, 3.622, 5.672], [8.817, 10.15, 6.369], [9.662, 0.844, 5.637], [1.021, 2.878, 5.507], [1.15, 9.013, 8.667], [5.621, 3.312, 16.65], [6.534, 6.345, 9.488], [2.187, 6.271, 8.16], [2.415, 1.778, 14.842], [4.297, 2.062, 12.05], [5.723, 0.973, 8.447], [9.524, 8.345, 10.032], [2.673, 9.748, 10.842], [6.803, 7.678, 8.52], [1.872, 5.429, 5.693], [10.202, 9.527, 9.151], [5.679, 7.827, 7.35], [0.69, 9.048, 20.031], [5.149, 3.364, 6.42], [10.038, 2.383, 6.026], [9.385, 9.998, 7.87], [8.171, 4.303, 7.848], [5.798, 0.552, 6.865], [4.303, 2.202, 10.414], [9.48, 3.697, 8.596], [8.848, 3.365, 5.486], [1.198, 4.051, 14.466], [4.233, 8.568, 7.155], [8.114, 8.617, 10.803], [9.324, 3.162, 10.062], [7.244, 10.468, 6.485], [8.555, 5.945, 5.716], [9.135, 7.288, 6.435], [5.686, 2.557, 12.716], [5.374, 2.347, 9.22], [8.223, 7.359, 7.794], [0.26, 7.228, 6.613], [1.817, 6.752, 6.648], [8.934, 8.699, 5.634], [9.361, 0.608, 11.642], [0.457, 0.632, 23.852], [2.193, 2.438, 18.931], [3.051, 2.383, 22.767], [2.238, 5.827, 18.508], [8.3, 5.882, 22.744], [3.269, 2.381, 20.668], [1.935, 4.131, 22.471], [3.206, 5.919, 20.515], [7.18, 4.133, 22.459], [1.591, 9.34, 18.188], [4.422, 2.387, 24.24], [6.864, 9.377, 24.277], [5.716, 0.631, 23.863], [5.978, 7.987, 18.902], [3.052, 5.884, 22.764], [8.687, 0.225, 16.196], [8.298, 9.382, 22.743], [1.608, 2.38, 24.288], [8.84, 7.126, 18.333], [1.246, 3.933, 17.785], [3.512, 4.118, 18.738], [5.717, 4.132, 23.86], [9.666, 2.382, 24.219], [0.461, 4.13, 23.854], [0.931, 0.804, 18.591], [1.114, 7.35, 17.339], [9.984, 5.598, 16.186], [4.461, 0.639, 22.282], [4.462, 7.633, 22.28], [6.865, 5.883, 24.275], [1.607, 5.883, 24.281], [3.378, 0.825, 18.513], [7.181, 7.632, 22.456], [9.709, 0.636, 22.262], [6.028, 0.122, 18.976], [8.562, 2.364, 20.564], [9.709, 7.636, 22.264], [3.637, 9.417, 20.684], [4.57, 8.748, 16.286], [5.718, 7.63, 23.859], [7.054, 6.229, 18.808], [6.865, 2.384, 24.277], [0.46, 7.634, 23.851], [-0.07, 1.42, 15.946], [3.05, 9.386, 22.763], [4.421, 9.386, 24.235], [1.244, 6.865, 14.673], [1.606, 9.383, 24.284], [9.67, 7.713, 16.423], [5.736, 6.03, 20.414], [6.089, 9.369, 17.338], [8.051, 0.913, 14.346], [9.668, 5.884, 24.218], [4.421, 5.884, 24.24], [8.669, 0.958, 18.222], [4.837, 4.194, 20.222], [9.12, 6.995, 14.338], [9.794, 4.16, 20.09], [6.48, 4.288, 18.921], [9.803, 7.568, 20.081], [8.298, 2.383, 22.744], [4.524, 0.688, 20.126], [1.933, 0.635, 22.469], [9.709, 4.131, 22.266], [8.643, 9.321, 20.563], [1.936, 7.636, 22.47], [4.459, 4.137, 22.281], [0.621, 2.657, 20.209], [9.665, 9.388, 24.217], [7.18, 0.632, 22.466], [0.527, 5.85, 19.748], [4.402, 7.603, 20.168], [8.994, 3.849, 18.309], [5.737, 2.356, 20.112], [3.055, 7.788, 18.674], [10.303, 5.728, 13.936], [3.011, 2.895, 12.613], [-0.337, 3.581, 16.324], [6.278, 6.04, 16.968], [1.09, 0.176, 14.53], [8.362, 1.97, 11.914], [2.96, 7.659, 15.572], [8.162, 2.667, 16.238], [4.62, 6.712, 14.337], [2.548, 9.233, 13.541], [7.827, 8.831, 16.506], [10.131, 9.375, 17.607], [6.958, 2.338, 18.196], [4.199, 0.486, 12.464], [7.285, 2.748, 14.181], [9.183, 4.058, 14.188], [8.52, 5.876, 20.587], [6.488, 4.646, 14.49], [3.8, 4.052, 14.829], [6.648, 0.667, 16.597], [5.19, 4.939, 15.846], [2.05, 9.626, 16.197], [9.83, 0.578, 19.972], [10.0, 9.411, 15.088], [3.477, 5.92, 16.738]]}, "run_times": ["melt and quench of 2 cells with the learned potential PET-MAD, 64 runs (172 atoms): 2,257 to 5,533 s each on 4 vCPUs (AMD EPYC, Intel Xeon).", "r²SCAN relaxation, 128 runs (172 atoms): 308 to 2,374 s each on 16 vCPUs (AMD EPYC, Intel Xeon).", "HSE06 single point, 4 runs (172 atoms): 555 to 691 s each on 16 vCPUs (AMD EPYC)."]}